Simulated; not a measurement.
{"formula": "Ni5P6TeO24", "space_group": "R3", "property": "magnetic ground state among collinear orders", "method": {"name": "r²SCAN+U (U = 2.4 eV on Ni)", "program": "dft", "known_error": "On oxides and halides with a U in our tests, it told rightly whether a magnet has a net moment or is an antiferromagnet in 158 of 184, missed measured ordered moments by 0.3 μB on average, and gave an order to 10 of 11 that really have none. Its competing phases and elements may have used any of our builds. Put on one zero, their energies agreed within 0.13 meV per atom in nine of ten, but about one magnetic run in fifty ended in another state."}, "notes": ["The moments are spins alone, and a site's is that within a sphere whose radius is about 0.4 of its atom's shortest bond.", "A label such as Ni1 counts that element's sites, in the structure's order.", "The values with spin–orbit coupling rest on a further run, with no atom moved and the spins started along c. All the others leave it out.", "In our tests on oxides of divalent Mn or Ni, the gap in r²SCAN with a U was mostly too narrow, by up to 1.8 eV."], "caution": "Some of these results are doubtful; see the notes after them.", "structure": {"cell": {"a": 8.508, "c": 20.434}, "sites": [["Ni", "3a", 0, 0, 0], ["Ni", "3a", 0, 0, 0.1351], ["Ni", "3a", 0, 0, 0.3556], ["Ni", "3a", 0, 0, 0.496], ["Ni", "3a", 0, 0, 0.6374], ["P", "9b", 0.008, 0.7122, 0.2437], ["P", "9b", 0.0395, 0.3688, 0.4093], ["Te", "3a", 0, 0, 0.8526], ["O", "9b", 0.0086, 0.8006, 0.1804], ["O", "9b", -0.0076, 0.7973, 0.3051], ["O", "9b", -0.0024, 0.8273, 0.5711], ["O", "9b", 0.0166, 0.8404, 0.917], ["O", "9b", 0.1336, 0.4763, 0.4758], ["O", "9b", 0.1537, 0.4929, 0.0915], ["O", "9b", 0.169, 0.4569, 0.3537], ["O", "9b", 0.1756, 0.47, 0.7329]], "relaxed_in": "r²SCAN+U (U = 2.4 eV on Ni)", "starting_structure": "a calculated one from the Alexandria database"}, "values": {"magnetic_order": "antiferromagnetic", "kind_of_order_is_decided_in_this_method": true, "net_moment_μB_per_formula_unit": 0.0, "site_moments_μB": {"Ni1": [1.75, -1.75], "Ni2": [1.62, -1.62], "Ni3": [1.79, -1.79], "Ni4": [1.75, -1.75], "Ni5": [1.33, -1.33], "O1": [0.07, -0.07], "O2": [0.08, -0.08], "O3": [0.04, -0.04], "O6": [0.07, -0.07], "O7": [0.04, -0.04], "O8": [0.06, -0.06]}, "with_spin_orbit": {"sizes_of_spin_moments_μB": {"Ni": {"from": 1.33, "to": 1.79}}}, "without_it_on_the_same_k_points": {"sizes_of_spin_moments_μB": {"Ni": {"from": 1.33, "to": 1.79}}}, "list_of_orders": [{"order": "the ground state's order (spins opposed in none of the Ni1–Ni2 pairs at 2.76 Å, none of the Ni3–Ni4 pairs at 2.87 Å and all of the Ni2–Ni3 pairs at 4.48 Å)", "energy_meV_per_magnetic_atom": -3.3}, {"order": "spins opposed in all of the Ni1–Ni2 pairs at 2.76 Å, none of the Ni3–Ni4 pairs at 2.87 Å and all of the Ni2–Ni3 pairs at 4.48 Å", "energy_meV_per_magnetic_atom": -1.6}, {"order": "spins opposed in all of the Ni1–Ni2 pairs at 2.76 Å, none of the Ni3–Ni4 pairs at 2.87 Å and none of the Ni2–Ni3 pairs at 4.48 Å", "energy_meV_per_magnetic_atom": -0.9}, {"order": "parallel spins", "energy_meV_per_magnetic_atom": 0}]}, "ground_state": {"method": "r²SCAN+U", "program": "dft", "energy_above_hull_meV_per_atom": 111}, "notes_on_the_results": {"notes": ["By their coarse meshes of k-points, the list's energies can be several meV off.", "Spins are parallel out to 2.89 Å, and opposed in all of the Ni2–Ni3 pairs at 4.50 Å and in none of the Ni1–Ni3 pairs at 4.93 Å.", "This is the lowest state found from 43 collinear starts. The list's distances and energies, per Ni, are from rougher runs with fewer k-points, on the structure relaxed from parallel spins. With the two compared states relaxed and with the full k-points, this state lies 4.4 meV per Ni below parallel spins. The list leaves out further states, from −0.8 up.", "The electrons with a U may settle in several states, and this is the lowest that a search found in this cell.", "The ground state's band edges weren't searched for again with spin–orbit coupling, so its gap with that may be too wide."]}}